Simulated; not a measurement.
{"formula": "Fr2RbAmF6", "space_group": "R-3m", "property": "magnetic ground state among collinear orders", "method": {"name": "r²SCAN", "program": "dft", "known_error": "On compounds of Ce, Yb and the actinides in our tests, it told rightly whether a magnet has a net moment or is an antiferromagnet in 29 of 41, and gave moments to 30 of 43 that have no magnetic order."}, "notes": ["The moments are spins alone, and a site's is that within a sphere whose radius is about 0.4 of its atom's shortest bond.", "The values with spin–orbit coupling rest on a further run, with no atom moved and the spins started along c. All the others leave it out.", "Nearly all the compounds of Am and Fr from which the hull is built are copies of like elements' compounds, so a missing competing phase is likelier than usual.", "A partly filled 5f shell has several states in r²SCAN, and a calculation can end in one that is up to 0.1 eV per atom above the lowest, with another gap and another ranking of the magnetic orders. An order of the 5f electrons can distort a crystal far more here than it really does: in our tests it strained a cubic one by 3.5%. In our tests against measurement, r²SCAN bound trivalent americium too weakly, by about 0.8 eV for each Am atom, and tetravalent by 0.4. So it can make americium divalent where it really isn't.", "The moments on americium are the spins alone, without the orbital moment. In trivalent americium, the usual kind, the orbital moment cancels the spin, so americium may really have no moment.", "r²SCAN puts the filled 5f levels of americium too high and the empty ones too low, so the real gap may be much wider than r²SCAN's, as it was by 1.5 to 2 eV in our tests of three dioxides.", "With spin–orbit coupling a gap in r²SCAN is usually too narrow, so it needn't be nearer the real one than the gap without."], "caution": "Some of these results are doubtful; see the notes after them.", "structure": {"cell": {"a": 6.945, "c": 17.5}, "sites": [["Fr", "6c", 0, 0, 0.238], ["Rb", "3a", 0, 0, 0], ["Am", "3b", 0, 0, 0.5], ["F", "18h", 0.1598, 0.8402, 0.5694]], "relaxed_in": "r²SCAN", "starting_structure": "a guess, made by putting other elements into another crystal's structure, with its cell estimated from like compounds, by learned potentials and a fit to DFT's volumes"}, "values": {"magnetic_order": "ferromagnetic", "kind_of_order_is_decided_in_this_method": false, "net_moment_μB_per_formula_unit": 6.0, "magnetisation_T": 0.29, "site_moments_μB": {"Am": 5.37}, "with_spin_orbit": {"sizes_of_spin_moments_μB": {"Am": 5.19}, "net_spin_moment_μB_per_formula_unit": 5.83}, "without_it_on_the_same_k_points": {"sizes_of_spin_moments_μB": {"Am": 5.37}, "net_spin_moment_μB_per_formula_unit": 6.0}, "list_of_orders_from_another_structure_or_filling": [{"order": "spins opposed in 2/3 of the Am–Am pairs at 6.94 Å and 2/3 at 7.08 Å", "energy_meV_per_magnetic_atom": -0.1}, {"order": "parallel spins", "energy_meV_per_magnetic_atom": 0}, {"order": "spins opposed in 2/3 of the Am–Am pairs at 6.94 Å and 1/3 at 7.08 Å", "energy_meV_per_magnetic_atom": 0.0}, {"order": "spins opposed in none of the Am–Am pairs at 6.94 Å and all at 7.08 Å", "energy_meV_per_magnetic_atom": 0.0}]}, "ground_state": {"method": "r²SCAN", "program": "dft", "energy_above_hull_meV_per_atom": 15}, "notes_on_the_results": {"notes": ["By their coarse meshes of k-points, the list's energies can be several meV off.", "The runs in the list of orders had another structure, spin state or filling of the orbitals than the ground state, so their energies don't measure the coupling of its spins.", "The lowest orders that were compared lie within 1 meV per magnetic atom of each other, so in this method the crystal would order only below about 10 K, if at all, unless other pairs of spins couple more strongly.", "The crystal's relaxation began in space group Fm-3m with 10 atoms in the primitive cell, and didn't keep that symmetry.", "The magnetic order is undecided, since the lowest states are too close to rank with confidence. One of them has opposed spins and no net moment, and the values are for another.", "This is the lowest state found from 12 collinear starts. The list's distances and energies, per Am, are from rougher runs with fewer k-points, on one structure close to the final one. With the two compared states relaxed and with the full k-points, the best other state lies within 0.1 meV per Am of it.", "The starting structure's symmetry leaves electrons in a partly filled degenerate level, so strains that split it were tried too, and led to this state.", "Parallel spins gain 361 meV per Am on leaving the crystal's symmetry, under which the electrons share a degenerate level's orbitals equally. That comes from filling some of those orbitals rather than others, together with the distortion, and mostly from the filling if the atoms hardly move.", "Spin–orbit coupling, which the search of orders leaves out, splits an f shell's levels by itself, so the real crystal may gain nothing by distorting."]}}